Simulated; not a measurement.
{"series": "Ru adatoms at steps of Rh", "what_changes": "the step", "about": "These values are gathered from the members' own records, and the series may have further members that aren't given here. A pair of members is compared in the methods that have both. The methods disagree on it if two put it in opposite orders, each by more than any stated margin, and it's otherwise too close to tell if one is within that margin. Signs are counted likewise. A percentage is null where the mean size is within the margin. Agreement between methods doesn't show that they're right.", "quantities": [{"quantity": "barrier for hopping along the step's foot, in eV", "methods_and_checks": ["Plane-wave PAW in the DFT code. Sites and paths were searched on a learned potential that was corrected to each member's first method, and were converged in every semilocal one, while any hybrid's values are single points. The steps lie only four to six rows apart, and wider terraces weren't tried. That, the slab's thinness and its k-mesh can each move a small value by a large part of itself. A barrier for hopping is the highest saddle on the lowest route that was found from the adatom's lowest site to a copy of it, less that site's energy. Against 5 measured barriers along steps, r²SCAN+rVV10's median error is 35% (0.27 eV), and against 10 measured Ehrlich–Schwoebel barriers it is 0.15 eV (120% of their mean size), with 0.68 eV the worst. PBEsol's are 39% and 136%, and RPBE's 30% and 98%. Always guessing the median measured value would err by 18% and 0.05 eV (44%), so both miss our marks. It was noticed afterwards that one measured descent probably counts from a trap at the step's brink. Counted so, r²SCAN+rVV10's median error falls to 0.10 eV (85%), which still misses. Real steps have kinks, at which descent can be easier."], "members": [{"member": "a B step (with a triangular microfacet) of Rh(111)", "note": "Its own record lists a doubt, and the adatom is only metastable on the surface.", "PBEsol": 0.642, "r²SCAN+rVV10": 0.686, "RPBE": 0.573}, {"member": "a close-packed step of Rh(100)", "note": "Its own record lists a doubt.", "PBEsol": 0.942, "r²SCAN+rVV10": 0.789, "RPBE": 0.795}, {"member": "an A step (with a square microfacet) of Rh(111)", "note": "Its own record lists a doubt.", "PBEsol": 0.884, "r²SCAN+rVV10": 0.675, "RPBE": 0.732}], "agreement": {"margin": 0.02, "all methods": {"on_each_member's_sign": {"agree": 3, "disagree": 0}, "on_each_pair's_order": {"agree": 2, "disagree": 0, "too_close_to_tell": 1}}, "r²SCAN+rVV10 against PBEsol": {"on_each_member's_sign": {"agree": 3, "disagree": 0}, "on_each_pair's_order": {"agree": 2, "disagree": 0, "too_close_to_tell": 1}, "mean_difference": -0.106, "mean_absolute_difference_as_percent_of_the_mean_size": 16.5, "mean_absolute_difference_in_changes_between_members_as_percent_of_their_mean_size": 84.3}, "RPBE against PBEsol": {"on_each_member's_sign": {"agree": 3, "disagree": 0}, "on_each_pair's_order": {"agree": 3, "disagree": 0}, "mean_difference": -0.123, "mean_absolute_difference_as_percent_of_the_mean_size": 14.9, "mean_absolute_difference_in_changes_between_members_as_percent_of_their_mean_size": 27.7}}}, {"quantity": "Ehrlich–Schwoebel barrier, by a hop, in eV", "methods_and_checks": ["Plane-wave PAW in the DFT code. Sites and paths were searched on a learned potential that was corrected to each member's first method, and were converged in every semilocal one, while any hybrid's values are single points. The steps lie only four to six rows apart, and wider terraces weren't tried. That, the slab's thinness and its k-mesh can each move a small value by a large part of itself. An Ehrlich–Schwoebel barrier is the descent's saddle less that of the terrace's hop. Against 5 measured barriers along steps, r²SCAN+rVV10's median error is 35% (0.27 eV), and against 10 measured Ehrlich–Schwoebel barriers it is 0.15 eV (120% of their mean size), with 0.68 eV the worst. PBEsol's are 39% and 136%, and RPBE's 30% and 98%. Always guessing the median measured value would err by 18% and 0.05 eV (44%), so both miss our marks. It was noticed afterwards that one measured descent probably counts from a trap at the step's brink. Counted so, r²SCAN+rVV10's median error falls to 0.10 eV (85%), which still misses. Real steps have kinks, at which descent can be easier."], "members": [{"member": "a B step (with a triangular microfacet) of Rh(111)", "note": "Its own record lists a doubt, and the adatom is only metastable on the surface.", "PBEsol": 0.485, "r²SCAN+rVV10": 0.551, "RPBE": 0.395}, {"member": "a close-packed step of Rh(100)", "note": "Its own record lists a doubt.", "PBEsol": 0.6, "r²SCAN+rVV10": 0.563, "RPBE": 0.434}, {"member": "an A step (with a square microfacet) of Rh(111)", "note": "Its own record lists a doubt.", "PBEsol": 0.598, "r²SCAN+rVV10": 0.543, "RPBE": 0.459}], "agreement": {"margin": 0.02, "all methods": {"on_each_member's_sign": {"agree": 3, "disagree": 0}, "on_each_pair's_order": {"agree": 0, "disagree": 0, "too_close_to_tell": 3}}, "r²SCAN+rVV10 against PBEsol": {"on_each_member's_sign": {"agree": 3, "disagree": 0}, "on_each_pair's_order": {"agree": 0, "disagree": 0, "too_close_to_tell": 3}, "mean_difference": -0.00867, "mean_absolute_difference_as_percent_of_the_mean_size": 9.4, "mean_absolute_difference_in_changes_between_members_as_percent_of_their_mean_size": 105.2}, "RPBE against PBEsol": {"on_each_member's_sign": {"agree": 3, "disagree": 0}, "on_each_pair's_order": {"agree": 2, "disagree": 0, "too_close_to_tell": 1}, "mean_difference": -0.132, "mean_absolute_difference_as_percent_of_the_mean_size": 23.5, "mean_absolute_difference_in_changes_between_members_as_percent_of_their_mean_size": 66.1}}}, {"quantity": "Ehrlich–Schwoebel barrier, by exchange, in eV", "methods_and_checks": ["Plane-wave PAW in the DFT code. Sites and paths were searched on a learned potential that was corrected to each member's first method, and were converged in every semilocal one, while any hybrid's values are single points. The steps lie only four to six rows apart, and wider terraces weren't tried. That, the slab's thinness and its k-mesh can each move a small value by a large part of itself. An Ehrlich–Schwoebel barrier is the descent's saddle less that of the terrace's hop. Against 5 measured barriers along steps, r²SCAN+rVV10's median error is 35% (0.27 eV), and against 10 measured Ehrlich–Schwoebel barriers it is 0.15 eV (120% of their mean size), with 0.68 eV the worst. PBEsol's are 39% and 136%, and RPBE's 30% and 98%. Always guessing the median measured value would err by 18% and 0.05 eV (44%), so both miss our marks. It was noticed afterwards that one measured descent probably counts from a trap at the step's brink. Counted so, r²SCAN+rVV10's median error falls to 0.10 eV (85%), which still misses. Real steps have kinks, at which descent can be easier."], "members": [{"member": "a B step (with a triangular microfacet) of Rh(111)", "note": "Its own record lists a doubt, and the adatom is only metastable on the surface.", "PBEsol": 0.151, "r²SCAN+rVV10": 0.14, "RPBE": 0.124}, {"member": "a close-packed step of Rh(100)", "note": "Its own record lists a doubt.", "PBEsol": -0.121, "r²SCAN+rVV10": 0.046, "RPBE": -0.064}, {"member": "an A step (with a square microfacet) of Rh(111)", "note": "Its own record lists a doubt.", "PBEsol": 0.01, "r²SCAN+rVV10": 0.175, "RPBE": 0.059}], "agreement": {"margin": 0.02, "all methods": {"on_each_member's_sign": {"agree": 1, "disagree": 1, "too_close_to_tell": 1}, "on_each_pair's_order": {"agree": 2, "disagree": 1}}, "r²SCAN+rVV10 against PBEsol": {"on_each_member's_sign": {"agree": 1, "disagree": 1, "too_close_to_tell": 1}, "on_each_pair's_order": {"agree": 2, "disagree": 1}, "mean_difference": 0.107, "mean_absolute_difference_as_percent_of_the_mean_size": 121.6, "mean_absolute_difference_in_changes_between_members_as_percent_of_their_mean_size": 65.4}, "RPBE against PBEsol": {"on_each_member's_sign": {"agree": 2, "disagree": 0, "too_close_to_tell": 1}, "on_each_pair's_order": {"agree": 3, "disagree": 0}, "mean_difference": 0.0263, "mean_absolute_difference_as_percent_of_the_mean_size": 47.2, "mean_absolute_difference_in_changes_between_members_as_percent_of_their_mean_size": 30.9}}}, {"quantity": "energy at the step's foot, from the terrace, in eV", "methods_and_checks": ["Plane-wave PAW in the DFT code. Sites and paths were searched on a learned potential that was corrected to each member's first method, and were converged in every semilocal one, while any hybrid's values are single points. The steps lie only four to six rows apart, and wider terraces weren't tried. That, the slab's thinness and its k-mesh can each move a small value by a large part of itself. It is negative where the step's foot binds the adatom more strongly than the terrace does. It wasn't checked against measurements."], "members": [{"member": "a B step (with a triangular microfacet) of Rh(111)", "note": "Its own record lists a doubt, and the adatom is only metastable on the surface.", "PBEsol": -1.095, "r²SCAN+rVV10": -0.989, "RPBE": -0.823}, {"member": "a close-packed step of Rh(100)", "note": "Its own record lists a doubt.", "PBEsol": -0.474, "r²SCAN+rVV10": -0.359, "RPBE": -0.327}, {"member": "an A step (with a square microfacet) of Rh(111)", "note": "Its own record lists a doubt.", "PBEsol": -1.329, "r²SCAN+rVV10": -1.221, "RPBE": -1.063}], "agreement": {"margin": 0.02, "all methods": {"on_each_member's_sign": {"agree": 3, "disagree": 0}, "on_each_pair's_order": {"agree": 3, "disagree": 0}}, "r²SCAN+rVV10 against PBEsol": {"on_each_member's_sign": {"agree": 3, "disagree": 0}, "on_each_pair's_order": {"agree": 3, "disagree": 0}, "mean_difference": 0.11, "mean_absolute_difference_as_percent_of_the_mean_size": 11.4, "mean_absolute_difference_in_changes_between_members_as_percent_of_their_mean_size": 1.1}, "RPBE against PBEsol": {"on_each_member's_sign": {"agree": 3, "disagree": 0}, "on_each_pair's_order": {"agree": 3, "disagree": 0}, "mean_difference": 0.228, "mean_absolute_difference_as_percent_of_the_mean_size": 23.6, "mean_absolute_difference_in_changes_between_members_as_percent_of_their_mean_size": 14.6}}}, {"quantity": "adsorption energy at the step's foot, in eV", "methods_and_checks": ["Plane-wave PAW in the DFT code. Sites and paths were searched on a learned potential that was corrected to each member's first method, and were converged in every semilocal one, while any hybrid's values are single points. The steps lie only four to six rows apart, and wider terraces weren't tried. That, the slab's thinness and its k-mesh can each move a small value by a large part of itself. An adsorption energy is from the clean slab and the free atom, and is negative where the atom binds. Against 26 measured adsorption energies of metal atoms, nearly all on metals, r²SCAN+rVV10's median error is 26% (0.53 eV; always guessing the measured median gives 15%), and it binds too strongly in 21. That misses our mark of 10%."], "members": [{"member": "a B step (with a triangular microfacet) of Rh(111)", "note": "Its own record lists a doubt, and the adatom is only metastable on the surface.", "PBEsol": -6.439, "r²SCAN+rVV10": -5.629, "RPBE": -4.801}, {"member": "a close-packed step of Rh(100)", "note": "Its own record lists a doubt.", "PBEsol": -6.805, "r²SCAN+rVV10": -5.917, "RPBE": -5.139}, {"member": "an A step (with a square microfacet) of Rh(111)", "note": "Its own record lists a doubt.", "PBEsol": -6.763, "r²SCAN+rVV10": -5.868, "RPBE": -5.09}], "agreement": {"margin": 0.02, "all methods": {"on_each_member's_sign": {"agree": 3, "disagree": 0}, "on_each_pair's_order": {"agree": 3, "disagree": 0}}, "r²SCAN+rVV10 against PBEsol": {"on_each_member's_sign": {"agree": 3, "disagree": 0}, "on_each_pair's_order": {"agree": 3, "disagree": 0}, "mean_difference": 0.864, "mean_absolute_difference_as_percent_of_the_mean_size": 13.0, "mean_absolute_difference_in_changes_between_members_as_percent_of_their_mean_size": 23.2}, "RPBE against PBEsol": {"on_each_member's_sign": {"agree": 3, "disagree": 0}, "on_each_pair's_order": {"agree": 3, "disagree": 0}, "mean_difference": 1.66, "mean_absolute_difference_as_percent_of_the_mean_size": 24.9, "mean_absolute_difference_in_changes_between_members_as_percent_of_their_mean_size": 9.6}}}]}